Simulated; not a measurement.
{"formula": "Ga2VBr2Cl6", "space_group": "P-3", "property": "relaxed structure and formation energy", "method": {"name": "r²SCAN+U+rVV10 (U = 1 eV on V)", "program": "dft", "known_error": "On oxides and halides with a U in our tests, it missed measured formation enthalpies by 0.03 eV per atom and volumes by 2% on average. Its competing phases and elements may have used any of our builds. Put on one zero, their energies agreed within 0.13 meV per atom in nine of ten, but about one magnetic run in fifty ended in another state."}, "notes": ["A learned potential took the relaxation's first steps, and DFT finished it. No distortion of lower symmetry was looked for, except any that an order of spins or orbitals brings, so the crystal may be unstable against one.", "The hull is built from a list of measured and predicted phases of these elements, in the same method. Most of those were relaxed by a learned potential and then loosely by DFT, which in a few left the potential's cell as it was.", "The energies of the metals with a U, and of O₂, F₂ and Cl₂, each have a shift that is fitted to measured formation enthalpies.", "Our list of phases has no other structure of this formula, so none was compared.", "Its gap is called direct or indirect in the zone of the magnetic cell, which is twice as large as the crystal's primitive cell and folds its bands.", "In our tests on five chlorides and bromides, the gap in r²SCAN with a U was up to 1.5 eV too narrow.", "r²SCAN+U+rVV10 can choose the wrong magnetic order, or give one to a crystal that really has none."], "structure": {"cell": {"a": 6.122, "c": 10.609}, "sites": [["Ga", "2d", "1/3", "2/3", 0.2138], ["V", "1a", 0, 0, 0], ["Br", "2d", "1/3", "2/3", 0.4258], ["Cl", "6g", -0.0066, 0.3275, 0.138]], "relaxed_in": "r²SCAN+U+rVV10 (U = 1 eV on V)", "before_relaxation": {"source": "a calculated one from the Alexandria database", "space_group": "P-3", "cell": {"a": 6.24, "c": 11.335}, "sites": [["Ga", "2d", "1/3", "2/3", 0.2011], ["V", "1a", 0, 0, 0], ["Br", "2d", "1/3", "2/3", 0.4021], ["Cl", "6g", 0.0007, 0.3229, 0.1293]]}}, "values": {"formation_energy_eV_per_atom": -1.256, "energy_above_hull_meV_per_atom": 41, "band_gap_eV": 3.15, "gap_is_direct": true, "least_direct_gap_eV": 3.15, "density_g_per_cm3": 2.71, "volume_Å3_per_atom": 31.3, "magnetic_order": "antiferromagnetic", "kind_of_order_is_decided_in_this_method": true, "net_moment_μB_per_formula_unit": 0.0, "dimensions_of_bonding": 2, "is_polar": false, "nearest_neighbours_Å": {"Ga–Cl": 2.23, "Ga–Br": 2.25, "V–Cl": 2.5}, "neighbours": {"Ga": "3 Cl at 2.23 Å and 1 Br at 2.25 Å [GaCl₃Br tetrahedron]", "V": "6 Cl at 2.50 Å [VCl₆ octahedron]", "Br": "1 Ga at 2.25 Å", "Cl": "1 Ga at 2.23 Å and 1 V at 2.50 Å (Ga–Cl–V 125°)"}, "lowest_mixture_of_other_formulas": [{"formula": "Ga2VCl8", "space_group": "C2/c", "share_of_atoms": 0.667, "formation_energy_eV_per_atom": -1.393, "structure_is_by_analogy": true}, {"formula": "GaBr3", "space_group": "P2_1/c", "share_of_atoms": 0.242, "formation_energy_eV_per_atom": -0.912, "structure_is_from": "the Materials Project"}, {"formula": "VCl2", "space_group": "P-3m1", "share_of_atoms": 0.091, "formation_energy_eV_per_atom": -1.623, "structure_is_from": "the Materials Project"}], "energy_above_that_mixture_meV_per_atom": 41}, "notes_on_the_results": {"notes": ["The lowest orders that were compared lie within 1 meV per magnetic atom of each other, so in this method the crystal would order only below about 10 K, if at all, unless other pairs of spins couple more strongly.", "Through its 1 Br and 3 Cl, Ga shares corners with 3 V. Through its 6 Cl, V shares corners with 6 Ga.", "The strongest bonds, judged by their lengths, form layers, and the shortest contact between those is Br–Br at 3.87 Å.", "The formation energy is relative to α-Ga, V's fitted energy, solid Br₂ and Cl₂'s fitted energy.", "Occupations of the d shells' natural orbitals, out of 1 for each spin, with U = 1 eV on V: V, majority 0.99, 0.98 × 2, 0.15 × 2 and minority 0.12 × 2, 0.04, 0.03 × 2."]}, "run_times": {"relaxation_and_ground_state": ["The learned potential PET-OMat, first guess at the structure, which DFT may not use (11 atoms): 9 s on 4 vCPUs (Intel Xeon).", "r²SCAN+U+rVV10 single point, 4 runs (11 atoms): from 5 s (36 k-points, light settings) to 21 s (32 k-points, spin-polarised) on 4 vCPUs, summing to 51 s.", "r²SCAN+U+rVV10 single point, 3 runs (22 atoms, spin-polarised, light settings): from 8 s (18 k-points) to 15 s (32 k-points) on 16 vCPUs, summing to 31 s.", "r²SCAN+U+rVV10 relaxation, 5 runs (spin-polarised): from 5 s (11 atoms, 36 k-points, 2 steps) to 52 s (22 atoms, 72 k-points, 2 steps) on 16 vCPUs, summing to 1.7 min.", "r²SCAN+U+rVV10 single point with band energies, 2 runs (22 atoms, 72 k-points, spin-polarised): 62 s (bands at 81 k-points) and 1.9 min (bands at 82 k-points) on 16 vCPUs (Intel Xeon).", "Together these used 85 vCPU-minutes."]}}